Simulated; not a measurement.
{"formula": "Cu2MgO4", "space_group": "I4_1/a", "property": "point defect", "of": {"defect": "Dy on Cu's site"}, "method": {"name": "r²SCAN supercell at one k-point, searched from several starting structures in PBEsol, corrected for its size, and set against HSE06's band edges, with the 4f electrons of Dy held in the core, as many as Dy³⁺ has", "program": "VASP 6.6.1, with our DFT code for the band edges and the permittivity, and pydefect 0.10.1 for the correction", "known_error": "This sort of defect wasn't checked systematically, but donors' levels deeper than 0.1 eV were 0.4 eV from measured ones on average, and anion vacancies' 0.6 eV; any level at which the 4f shell of Dy gains or loses an electron is missing, and so is any charge that needs one; formation energies were 0.5 eV off for Schottky and Frenkel pairs, nearly all in halides, and a like calculation of neutral oxygen vacancies was 0.8 eV off."}, "notes": ["Charges from +2 to −2 were calculated, in a supercell of 84 atoms whose images lie 9.7 Å apart. There, at one mean-value k-point, away from Γ, VASP relaxed 14 defect structures with PBEsol, and then, with r²SCAN, the best at each charge that the defect held. A relaxation stops, often at its first step in the second functional, once it is predicted to gain under 4 meV more in the first or 8 meV in the second, and that gain is counted. One that runs out of steps may have up to 50 meV left. The size correction (after Kumagai and Oba) uses a static permittivity of 11 to 24 by axis.", "The 4f electrons of Dy are held in the core, so any band edge, level or trapping that they would bring is left out.", "An electron that might trap itself beside it wasn't sought. This Dy has no valence electron left to give once the defect's charge is 0, so at +2 the further holes are on the host's atoms. Only the nearest neighbours are listed, so longer bonds may be left out.", "The remaining notes are on the crystal's structure and ground state.", "In our tests on oxides and fluorides of Cu or Ag that is beyond divalent, the gap in r²SCAN was typically 45 to 65% narrower than HSE06's, which may itself be too wide."], "caution": "Some of these results are doubtful; see the notes after them.", "values": {"stable_charges": null, "transition_levels": null, "formation_energy_with_fermi_level_at_valence_band_top_eV": null, "formation_energy_with_fermi_level_in_mid_gap_eV": null}, "structure": {"origin_choice": 2, "cell": {"a": 5.368, "c": 9.313}, "sites": [["Cu", "8c", 0, 0, 0], ["Mg", "4b", 0, 0.25, 0.625], ["O", "16f", 0.1569, 0.0468, 0.8272]], "relaxed_in": "r²SCAN", "starting_structure": "a calculated one from the Alexandria database"}, "ground_state": {"method": "r²SCAN", "program": "our DFT code", "energy_above_hull_meV_per_atom": 12, "magnetic_order": "none"}, "notes_on_the_results": {"notes": ["The band edges are HSE06's, by our DFT code, 2.1 eV apart. Aligned by the mean electrostatic potential, HSE06's valence-band top lies 0.93 eV below r²SCAN's, and its conduction-band bottom 0.33 eV above r²SCAN's, whose gap is 0.86 eV with the supercell's settings. Unless it is said below, a deep level stays put while those edges move, so its depth changes by that edge's shift.", "The defect's levels aren't settled, since the search for a trapped hole found only one that has at most a quarter of its orbital on any one atom, and whose depth this method can't give. Such a carrier can still be a small polaron that one atom shares with its neighbours. By r²SCAN or r²SCAN+rVV10, with the self-interaction taken out, most that we examined had over two thirds of their orbital on seven atoms.", "What follows is what came out all the same, and none of it is settled. As the Fermi level rises through the gap, the defect's charge goes from +2 to 0. (+2/0) isn't settled: at a charge of +1, its electron might trap itself in so polar a crystal, and no distortion that would trap it was calculated. Whatever that state's energy, the charges +2 and 0 cross 0.60 eV above the valence-band top and 1.52 eV below the conduction-band bottom. The charge of 0 may not be stable at all, since the state at a charge of +1 may lie lower.", "At a charge of 0, it has 6 O at 2.13 to 2.50 Å, where Cu had 4 O at 1.83 Å. At a charge of +2, it has 5 O at 2.02 to 2.26 Å, where Cu had 4 O at 1.83 Å, and lies 0.7 Å off the site, and one O atom has moved 0.9 Å off its site, and two O have formed a bond of 1.53 Å.", "Formation energy, not settled: 3.78 eV with the Fermi level in mid-gap (2.59 eV at the valence-band top and 3.78 eV at the conduction-band bottom), with chemical potentials, counted from the elements at 0 K, of −10.40 eV for Dy and −1.56 eV for Cu, in equilibrium with solid Cu₃O₄ (structure by analogy) and solid DyCu₂O₄ from the Materials Project. By these energies the crystal can't form from O₂ at 1000 K and 1 bar (−1.10 eV for O), so, of the growths that its competing phases allow, the one that needs the least of that gas is taken, whether or not it is the best. These energies put the crystal 10 meV per atom above its competing phases of other formulas, which is within the functional's error, so it is taken as level with them, which narrows the chemical potentials' range or fixes them.", "These further numbers aren't settled. A state at a charge of +1 isn't counted, since a carrier might trap itself more deeply. If it is counted, then by r²SCAN's own states, at +2, +1 and 0, the metastable (+2/+1) lies 0.97 eV below the conduction-band bottom. A carrier in a wide orbital is counted from its band edge there, and moves with it from r²SCAN to HSE06. The energy of a hole in a wide orbital depends on the cell. At its one k-point, the perfect crystal's highest filled level lies 0.07 eV below the valence-band top. At a charge of +1 the search for a trapped hole found one that is bound by 0.36 eV, but only 22% of it lies on its leading atom. The distortion that traps the hole costs 0.18 eV, so that its light would peak at 1.58 eV."]}, "run_times": {"this_property": ["Our DFT code, r²SCAN single point (14 atoms, 75 k-points): 3 s on 4 vCPUs (AMD EPYC).", "Our DFT code, HSE06 single point with band energies (14 atoms, 5×5×5 k-mesh, bands at 1 k-point): 47 s on 16 vCPUs (Intel Xeon).", "Our DFT code, r²SCAN single point with band energies (14 atoms, 128 k-points, bands at 4 k-points): 4 s on 4 vCPUs (AMD EPYC).", "Our DFT code, r²SCAN DFPT Γ-point phonons, permittivity and Born charges with their ground state (14 atoms, 6×6×6 k-mesh, further k-points of its own for the field's response): 47 s on 16 vCPUs (AMD EPYC).", "pydefect, finite-size charge corrections, 20 runs: 2 to 5 s each on 4 vCPUs, summing to 54 s.", "Its runs, timed or not, include those on the perfect crystal, and any on an element, but not those behind its hull of competing phases."]}}